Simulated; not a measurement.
{"formula": "NiCrSe4", "space_group": "P2/m", "property": "electric field gradients and quadrupole couplings", "method": {"name": "r²SCAN+rVV10", "program": "our DFT code", "known_error": "In our tests on 74 crystals, none a known magnet or with a U, 83 quadrupole couplings lay typically 10% from the measured ones, but small ones can be far off, and in four salts with nearly degenerate d orbitals Fe's Mössbauer splittings were mostly 1.6 to 3 times too large."}, "notes": ["The gradients are for atoms at rest. Vzz is the tensor's principal value of largest size. A coupling is the size of eQVzz/h, for the isotope's tabulated quadrupole moment Q (Stone, IAEA, INDC(NDS)-0833, 2021). A site's number counts its element's sites in the structure's order.", "The gradient at Ni is less sure than the known error says. In our repeats of gradients over 0.3 × 10²¹ V/m² that passed our other checks, our DFT code's and VASP's sizes differed by over a quarter at 17 of 48 sites of Ni and 12 of 44 of Ir, against 4% of all others.", "The gradients are those of the magnetic state, whose order, uneven filling of the orbitals or slight distortion can give a site a gradient or an asymmetry that the structure's symmetry forbids. Where it makes a site's atoms differ, the largest is given. An NQR line leaves out the hyperfine field of that order, which would split it.", "The remaining notes are on the crystal's structure and ground state.", "Without a U, r²SCAN+rVV10 can turn an insulating sulfide or selenide with moments into a metal, as r²SCAN did GaV₄S₈ in our tests, though most such metals had no gap in HSE06 either.", "r²SCAN+rVV10 can give a metal moments that are too large, or that the real one lacks, and can choose the wrong order."], "caution": "Some of these results are doubtful; see the notes after them.", "structure": {"cell": {"a": 5.289, "b": 3.586, "c": 6.116, "beta": 89.73}, "sites": [["Ni", "1a", 0, 0, 0], ["Cr", "1f", 0, 0.5, 0.5], ["Se", "2m", 0.26, 0, 0.3282], ["Se", "2n", 0.2362, 0.5, 0.848]], "relaxed_in": "r²SCAN+rVV10", "starting_structure": "a calculated one from the Alexandria database"}, "values": {"sites": {"Ni": {"Vzz_1e21_V_per_m2": 1.79, "asymmetry": 0.07, "isotope": "61Ni", "quadrupole_coupling_size_MHz": 7.02, "highest_NQR_line_MHz": 3.51}, "Cr": {"Vzz_1e21_V_per_m2": 0.98, "asymmetry": 0.07, "Vzz_axis": "along a", "isotope": "53Cr", "quadrupole_coupling_size_MHz": 3.55, "highest_NQR_line_MHz": 1.78}, "Se1": {"Vzz_1e21_V_per_m2": 22.6, "asymmetry": 0.11}, "Se2": {"Vzz_1e21_V_per_m2": -19.4, "asymmetry": 0.6}}}, "ground_state": {"method": "r²SCAN+rVV10", "program": "our DFT code", "energy_above_hull_meV_per_atom": 42, "magnetic_order": "antiferromagnetic", "kind_of_order_is_decided_in_this_method": false}, "notes_on_the_results": {"notes": ["By Löwdin's projections, Cr's d orbitals hold 4.82 electrons, and dxy + dx²−y² − (dxz + dyz)/2 − dz² is +0.03, with z along the axis of Vzz. These counts move charge from anions to cations, so they compare only between sites with like neighbours, and to about 0.03 electron. A positive imbalance makes Vzz more positive, but uneven p orbitals, which aren't counted, often outweigh it.", "At Ni, Se1 and Se2, a coarser mesh of k-points may change the gradient by up to a quarter, or by 0.04 × 10²¹ V/m² where it is small.", "The remaining notes are on the crystal's structure and ground state.", "The magnetic order is undecided, since the lowest states are too close to rank with confidence."]}, "run_times": {"this_property": ["Our DFT code, r²SCAN+rVV10 single point with electric field gradients, 2 runs (12 atoms, spin-polarised): 45 s (378 k-points) and 89 s (792 k-points) on 16 vCPUs (AMD EPYC).", "Our DFT code, r²SCAN+rVV10 single point (12 atoms, 378 k-points, spin-polarised): 53 s on 16 vCPUs (AMD EPYC).", "Together these used 50 vCPU-minutes."]}}